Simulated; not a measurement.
{"property": "XPS core-level shifts at a defect", "host": "zinc-blende CdTe", "formula": "CdTe", "space_group": "F-43m", "defect": "Bi on a site of Cd", "symbol": "Bi_Cd(+1)", "charge": 1, "series": ["Core-level shifts of the host's atoms around a guest on a site of Cd in zinc-blende CdTe"], "method": "Every value is calculated by DFT, and not measured, in the plane-wave PAW program VASP 6.6.1. The cell has 216 sites, on a lattice from r²SCAN in our DFT code, with one mean-value k-point, a cutoff of 320 eV and the PAW files Bi_d, Cd and Te_GW. The start is the lowest state of this charge in an earlier search of many sites, shapes and spins, in r²SCAN and HSE06. Its relaxation is in the meta-GGA r²SCAN, as a closed shell. That state's bonds, charges and core levels are used to choose at most three atoms, within 5.5 Å of the defect. On that structure, r²SCAN, the screened hybrid HSE06 and the GGA PBEsol give each one's binding energy as the difference of two total energies (ΔSCF), without and with a whole core hole. Its electron leaves the cell, the valence electrons relax, and the atoms and the other core electrons are held. The hole has no spin, and there is no spin–orbit coupling. Such an energy holds a constant of the PAW file, so only its shift is given, from a reference in the same supercell. Our own code aligns each cell with the perfect one by its far atoms' core levels, and takes out the potential of a charged defect's images, as Kumagai and Oba's point charges (Phys. Rev. B 89, 195205) in the crystal's calculated static permittivity. Bader charges are from critic2, with the smooth valence density summed in the whole density's basins, so they can differ from all-electron ones. The warm-ups start from neutral atoms' density, which in a charged cell draws a harmless warning from VASP's mixer (BRMIX).", "definitions": "A positive shift is to a higher binding energy. It's that between two peaks of one sample, with one Fermi level, in the limit of few defects. A defect that moves the Fermi level also moves all the peaks together, which isn't counted. A charged defect's own potential is counted, with no screening by free carriers or by a nearby defect of the other sign. The initial-state part is from the Kohn–Sham core level in the ground state, and the screening part is the rest, which is negative where the electrons screen the hole better than at the reference. The final state is the one that an SCF with a closed shell reached, and there are no satellites, widths or intensities. Few atoms lie beside a dilute defect, so a shift doesn't show that its peak could be seen. A small v is a vacancy.", "lab_check": "This method missed its lab check, whose mark was a mean miss of 25%. On 36 shifts of a host's atom with one or two known bonds changed, r²SCAN's mean miss was 0.63 eV, or 56% of the measured shifts' mean size (59% in HSE06 and 52% in PBEsol). Of the 34 that were measured at 0.3 eV or more, it gave 33 the right sign and 1 almost no shift, but it gave the smaller shift of Si–H in silicon the wrong sign. All are lines of O, C, Si, Ge or As, so no metal's line was checked, and none was measured at a lone defect in a bulk crystal. They are of the same bond at a surface, at an interface or in a film, where its strain, screening and charge differ. Our shift was too large in 13 of the 14 where our defect was charged (mostly O–H), and too small in 15 of the 22 where it was neutral. On 6 shifts between two forms of a guest, mostly in heavily doped or implanted samples, r²SCAN's mean miss was 2.55 eV (89%), with every sign right. Most of that miss is from two shifts in SiO₂ between forms of opposite charge, which it made about 2.5 times too large.", "known_error": "In our tests in r²SCAN, a cell about twice as large moved 35 shifts at 16 charged defects by a mean 0.02 eV (1.5% of their mean size) and at most 0.08, and 12 shifts at 6 neutral ones by a mean 0.04 eV (6%) and at most 0.15, at a deep defect in silicon. A cutoff of 600 eV with harder PAW files for the light elements moved 20 shifts by a mean 0.01 eV (0.7%). Like atoms' core levels in the perfect cells differ by up to 0.04 eV, and mostly by under 0.01, so a shift of under 0.1 eV means little. Searching 47 defects again, with three times the random moves, found a state that was over 0.1 eV lower at 5 of their 154 stable charges (3%), all in oxides.", "notes": ["Bi's own line isn't given, as this defect is the reference for Bi's other forms in this crystal."], "lines": [{"line": "Te 3d", "atom": "Te2", "which": "the Te whose bonds the defect changes most, or one of several such, which is on or near a site of its own, 3.0 Å from the nearest part of the defect", "neighbours_in_r²SCAN": "3 Cd at 2.88 Å and 1 Bi at 3.02 Å", "Bader_charge_in_r²SCAN_e": -0.57, "against": "the line of Te in the perfect crystal", "shift_eV": {"r²SCAN": 0.31, "HSE06": 0.32, "PBEsol": 0.29}, "agreement_between_methods": "The three methods agree on the sign. They span 0.03 eV, or 10% of their mean size.", "parts_in_r²SCAN_eV": {"initial_state": 0.52, "screening": -0.21}, "alignment_and_images_included_in_r²SCAN_eV": 0.22, "reference_sites_in_r²SCAN": [{"neighbours": "4 Cd at 2.84 Å", "Bader_charge_e": -0.6}]}, {"line": "Cd 3d", "atom": "Cd16", "which": "of the Cd at and around the defect, the one with the largest initial-state shift, which is on or near a site of its own, 4.7 Å from the nearest part of the defect", "neighbours_in_r²SCAN": "4 Te at 2.82 to 2.88 Å", "Bader_charge_in_r²SCAN_e": 0.59, "against": "the line of Cd in the perfect crystal", "shift_eV": {"r²SCAN": 0.28, "HSE06": 0.29, "PBEsol": 0.27}, "agreement_between_methods": "The three methods agree on the sign. They span 0.02 eV, or 7% of their mean size.", "parts_in_r²SCAN_eV": {"initial_state": 0.3, "screening": -0.02}, "alignment_and_images_included_in_r²SCAN_eV": 0.21, "reference_sites_in_r²SCAN": [{"neighbours": "4 Te at 2.84 Å", "Bader_charge_e": 0.6}]}], "structure_in_r²SCAN": {"shape": "One Bi lies on a 4-fold site of Cd, with 4 Te at 3.02 to 3.03 Å.", "largest_force_eV_per_Å": 0.01, "triplet_above_the_closed_shell_at_this_structure_and_k_point_eV": 1.68, "nearest_and_most_shifted_atoms": {"columns": "atom, x, y and z (Å from the defect's middle), Bader charge (e), and initial-state shift (eV; Cd 3d and Te 3d) from its own site in the perfect crystal, or for one of the defect's own atoms from its reference", "rows": ["Bi1 0.000 0.000 0.000 +0.78 –", "Te2 -1.747 1.747 -1.743 -0.57 +0.52", "Te3 1.741 1.762 1.744 -0.58 +0.50", "Te4 -1.764 -1.740 1.745 -0.58 +0.50", "Te5 1.743 -1.743 -1.763 -0.58 +0.50", "Cd6 3.333 -3.332 0.035 +0.59 +0.29", "Cd7 0.031 -3.332 3.335 +0.59 +0.29", "Cd8 3.333 -0.031 3.336 +0.59 +0.29", "Cd9 -0.052 -3.338 -3.349 +0.59 +0.29", "Cd10 3.339 0.051 -3.350 +0.59 +0.29", "Cd11 0.040 3.347 -3.343 +0.59 +0.30", "Cd12 -3.347 -0.039 -3.343 +0.59 +0.30", "Cd13 3.338 3.353 -0.048 +0.59 +0.29", "Cd14 -3.353 -3.338 -0.047 +0.59 +0.29", "Cd15 -0.051 3.353 3.341 +0.59 +0.29", "Cd16 -3.347 3.347 0.043 +0.59 +0.30"]}, "primitive_cell_Å": ["3.2787 -3.2787 0.0000", "-3.2787 0.0000 -3.2787", "3.2787 3.2787 0.0000"], "supercell_matrix": [[-3, -6, -3], [-3, 0, 3], [-3, 0, -3]], "nearest_image_Å": 19.7}, "run_times": ["r²SCAN relaxation in VASP, with core levels and a triplet's single point (216 atoms): 2,580 s on 16 vCPUs (AMD EPYC).", "r²SCAN relaxation of the perfect cell in VASP, with core levels (216 atoms): 1,719 s on 16 vCPUs (AMD EPYC).", "r²SCAN single point in VASP, and its Bader charges in critic2, 2 runs (216 atoms): 1,251 to 2,111 s each on 16 vCPUs (AMD EPYC).", "r²SCAN single points without a core hole and with each, in VASP, from a semilocal warm-up, 3 runs (216 atoms): 1,744 to 4,147 s each on 16 vCPUs (AMD EPYC, Intel Xeon).", "HSE06 single point without a core hole, in VASP, from a semilocal warm-up, 2 runs (216 atoms): 5,432 to 9,113 s each on 16 vCPUs (AMD EPYC, Intel Xeon).", "HSE06 single point with a core hole, in VASP, from a semilocal warm-up, 4 runs (216 atoms): 4,794 to 9,797 s each on 16 vCPUs (AMD EPYC).", "PBEsol single points without a core hole and with each, in VASP, from a semilocal warm-up, 3 runs (216 atoms): 1,318 to 1,795 s each on 16 vCPUs (AMD EPYC, Intel Xeon).", "PBEsol single point without a core hole, in VASP, from a semilocal warm-up (216 atoms): 646 s on 16 vCPUs (Intel Xeon)."]}